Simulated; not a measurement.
{"formula": "Cs4U(SCN)8", "space_group": "P4/n", "property": "phonon spectrum", "method": {"name": "harmonic phonons by finite displacements in r²SCAN+rVV10", "program": "The DFT code for the forces and phonopy 4.13 for the interpolation, with our own scripts for the force constants and sums", "known_error": "In our tests of r²SCAN on magnetic insulators, mostly with a U, the highest optical frequency at Γ, without any longitudinal shift, was typically 1% from the measured one and at worst 35% (17 crystals), and the entropy, which lacks the spins' part, up to 22% too low (4)."}, "notes": ["The force constants are from frozen waves at 2 distinct wavevectors, on a superlattice that is at least 16 Å across.", "The LO–TO splitting is from Born charges and ε∞ found by perturbation theory with PBEsol+U, on the crystal as relaxed in PBEsol+U, with a U of 4 eV on uranium, so the longitudinal modes and the highest frequency are less sure than the rest.", "The optical frequencies at Γ are without the shift of the longitudinal modes.", "The sums over the modes are given whether or not the crystal survives to each temperature, and leave out anharmonicity, thermal expansion and the spins' part.", "An instability between the calculated wavevectors could be missed, as could a weak one to a uniform strain.", "The Debye temperature is that of a Debye spectrum with the same mean frequency, and can lie far from the usual one, which rests on the sound waves.", "A negative frequency is an imaginary one.", "Wavevectors q are in the reciprocal axes of the conventional cell.", "The vibrations are calculated without spin–orbit coupling, which can shift them with such heavy atoms.", "The remaining notes are on the crystal's structure and ground state.", "A partly filled 5f shell has several states in r²SCAN, and a calculation can end in one that is up to 0.1 eV per atom above the lowest, with another gap and another ranking of the magnetic orders.", "The ground state's moments on uranium are the spins alone, without the orbital moments that spin–orbit coupling brings. The real moments on uranium, and their order, may be quite different, or they may vanish.", "r²SCAN puts the filled 5f levels of uranium too high and the empty ones too low, so the real gap may be much wider than r²SCAN's.", "With spin–orbit coupling a gap in r²SCAN+rVV10 is usually too narrow, so it needn't be nearer the real one than the gap without.", "r²SCAN+rVV10 can choose the wrong magnetic order, or give one to a crystal that really has none."], "caution": "Some of these results are doubtful; see the notes after them.", "structure": {"origin_choice": 2, "cell": {"a": 11.642, "c": 11.269}, "sites": [["Cs", "8g", 0.0899, 0.6082, 0.2454], ["U", "2c", 0.25, 0.25, 0.3064], ["C", "8g", 0.0013, 0.3478, 0.1407], ["C", "8g", 0.0213, 0.1687, 0.4986], ["N", "8g", 0.0841, 0.1983, 0.4223], ["N", "8g", 0.086, 0.3207, 0.1909], ["S", "8g", 0.067, 0.8757, 0.4015], ["S", "8g", 0.117, 0.6161, 0.9245]], "relaxed_in": "r²SCAN+rVV10", "starting_structure": "a calculated one from the Open Quantum Materials Database"}, "values": {"has_imaginary_modes": false, "highest_frequency_cm-1": 2143, "optical_frequencies_at_gamma_cm-1": [21, 24, 24, 26, 26, 30, 30, 33, 34, 34, 35, 35, 36, 36, 38, 38, 38, 38, 46, 48, 49, 50, 50, 51, 52, 52, 54, 56, 60, 62, 62, 64, 66, 66, 68, 71, 74, 74, 74, 75, 75, 75, 78, 84, 84, 86, 87, 87, 88, 91, 91, 97, 97, 99, 99, 105, 105, 107, 107, 108, 111, 111, 111, 113, 114, 114, 116, 124, 125, 129, 132, 156, 156, 156, 156, 158, 162, 162, 164, 167, 167, 171, 171, 171, 173, 175, 175, 180, 180, 184, 191, 191, 191, 203, 203, 205, 206, 219, 219, 220, 220, 224, 224, 232, 232, 235, 242, 474, 474, 478, 478, 479, 479, 481, 483, 485, 485, 486, 486, 486, 488, 488, 488, 496, 497, 497, 499, 499, 499, 499, 501, 503, 504, 504, 504, 504, 505, 505, 510, 844, 846, 847, 847, 847, 847, 847, 848, 864, 865, 866, 866, 866, 866, 871, 871, 2067, 2072, 2072, 2073, 2073, 2077, 2077, 2084, 2086, 2086, 2086, 2088, 2088, 2089, 2126, 2139], "highest_longitudinal_frequency_at_gamma_cm-1": 2143, "frequencies_at_zone_boundary_cm-1": {"A": [22, 22, 22, 22, 26, 26, 28, 28, 28, 28, 31, 31, 34, 34, 35, 35, 36, 36, 40, 40, 44, 44, 45, 45, 51, 51, 54, 54, 56, 56, 59, 59, 60, 60, 66, 66, 69, 69, 70, 70, 71, 71, 74, 74, 79, 79, 83, 83, 84, 84, 89, 89, 90, 90, 96, 96, 100, 100, 104, 104, 104, 104, 109, 109, 111, 111, 116, 116, 117, 117, 123, 123, 130, 130, 156, 156, 160, 160, 161, 161, 164, 164, 167, 167, 171, 171, 171, 171, 176, 176, 180, 180, 188, 188, 194, 194, 204, 204, 206, 206, 217, 217, 225, 225, 227, 227, 230, 230, 239, 239, 474, 474, 479, 479, 479, 479, 482, 482, 485, 485, 486, 486, 487, 487, 488, 488, 496, 496, 498, 498, 498, 498, 500, 500, 502, 502, 504, 504, 506, 506, 507, 507, 845, 845, 846, 846, 847, 847, 848, 848, 864, 864, 866, 866, 867, 867, 871, 871, 2070, 2070, 2073, 2073, 2074, 2074, 2085, 2085, 2086, 2086, 2088, 2088, 2099, 2099, 2133, 2133]}, "dispersion_cm-1": {"(ζ, 0, 0)": {"ζ = 0": [0, 0, 0, 21, 24, 24, 26, 27, 30, 30, 33, 34, 34, 35, 35, 36, 36, 38, 38, "…", 2088, 2088, 2089, 2112, 2126, 2139], "ζ = 1/4*": [8, 8, 17, 20, 24, 24, 26, 28, 28, 31, 31, 32, 33, 34, 35, 37, "…", 2088, 2096, 2109, 2129, 2137], "ζ = 1/2*": [15, 15, 17, 17, 25, 25, 28, 28, 29, 29, 32, 32, 33, 33, 36, 36, 37, 37, 39, 39, 45, 45, 46, 46, 51, 51, 52, 52, 53, 53, "…", 2078, 2078, 2083, 2083, 2088, 2088, 2103, 2103, 2133, 2133]}, "(ζ, ζ, 0)": {"ζ = 0": [0, 0, 0, 21, 24, 24, 26, 27, 30, 30, 33, 34, 34, 35, 35, 36, 36, 38, 38, "…", 2088, 2088, 2089, 2112, 2126, 2139], "ζ = 1/4*": [11, 14, 20, 21, 24, 25, 25, 27, 27, 29, 31, 33, 34, 35, 35, "…", 2088, 2099, 2107, 2130, 2136], "ζ = 1/2*": [18, 18, 21, 21, 25, 25, 25, 25, 30, 30, 33, 33, 34, 34, 36, 36, 38, 38, 39, 39, 43, 43, 46, 46, 50, 50, 51, 51, 56, 56, "…", 2079, 2079, 2083, 2083, 2086, 2086, 2104, 2104, 2133, 2133]}, "(0, 0, ζ)": {"ζ = 0": [0, 0, 0, 21, 24, 24, 26, 26, 30, 30, 33, 34, 34, 35, 35, 36, 36, 38, 38, 38, 39, 46, "…", 2088, 2088, 2089, 2113, 2126, 2143], "ζ = 1/4*": [-8, -8, 3, 19, 19, 22, 26, 27, 27, 29, 29, 32, 32, 32, 36, 36, 37, 38, 38, 38, 40, "…", 2087, 2087, 2088, 2112, 2127, 2143], "ζ = 1/2": [14, 14, 19, 19, 23, 28, 29, 29, 30, 30, 31, 31, 33, 33, 36, 36, 39, 39, 39, 41, 41, "…", 2087, 2088, 2111, 2130, 2142]}}, "density_of_states": {"bin_width_cm-1": 200, "percent_of_modes": [55, 8, 18, 0, 9, 0, 0, 0, 0, 0, 9]}, "mean_frequency_cm-1": 430, "mean_frequency_by_element_cm-1": {"Cs": 48, "U": 109, "C": 756, "N": 552, "S": 213}, "debye_temperature_of_the_mean_frequency_K": 825, "widest_gap_cm-1": 1196, "branch_groups": [{"branches": 74, "range_cm-1": [0, 132], "kinetic_energy_percent": {"S": 42, "Cs": 32, "N": 14}}, {"branches": 36, "range_cm-1": [154, 243], "kinetic_energy_percent": {"N": 49, "S": 25, "C": 19}}, {"branches": 16, "range_cm-1": [474, 488], "kinetic_energy_percent": {"C": 71, "N": 24}}, {"branches": 16, "range_cm-1": [496, 510], "kinetic_energy_percent": {"C": 73, "N": 23}}, {"branches": 8, "range_cm-1": [844, 849], "kinetic_energy_percent": {"N": 41, "S": 39, "C": 21}}, {"branches": 8, "range_cm-1": [864, 871], "kinetic_energy_percent": {"N": 42, "S": 38, "C": 21}}, {"branches": 14, "range_cm-1": [2067, 2113], "kinetic_energy_percent": {"C": 61, "N": 38}}, {"branches": 2, "range_cm-1": [2126, 2143], "kinetic_energy_percent": {"C": 60, "N": 39}}], "zero_point_energy_meV_per_atom": 80.0, "vibrational_free_energy_meV_per_atom": {"50 K": 79, "100 K": 73, "200 K": 53, "298 K": 24, "600 K": -99, "1000 K": -314}, "vibrational_entropy_J_per_K_mol_atoms": {"50 K": 6.8, "100 K": 14.2, "200 K": 24.4, "298 K": 31.5, "600 K": 45.7, "1000 K": 57.3}, "isochoric_heat_capacity_J_per_K_mol_atoms": {"50 K": 8.3, "100 K": 12.7, "200 K": 16.7, "298 K": 18.9, "600 K": 21.8, "1000 K": 23.3}, "isochoric_specific_heat_at_298_K_J_per_g_K": 0.444, "mean_on_site_force_constant_N_per_m": {"Cs": 25, "U": 280, "C": 750, "N": 589, "S": 225}, "rms_displacement_along_one_axis_at_298_K_Å": null, "rms_displacement_along_one_axis_at_0_K_Å": null, "rms_displacement_by_axis_at_298_K_Å": null}, "ground_state": {"method": "r²SCAN+rVV10", "program": "dft", "energy_above_hull_meV_per_atom": 139, "magnetic_order": "ferromagnetic", "kind_of_order_is_decided_in_this_method": false}, "notes_on_the_results": {"notes": ["No mode is imaginary at the wavevectors that were calculated. Between them the interpolation dips to 17i cm⁻¹ in a few modes, which is probably its own error. Calculated directly at Z, where it gave 17i, the lowest mode is 14 cm⁻¹. The interpolation dips at q = (0, 0, 1/8) too, where there is no direct result.", "The zone's boundary is listed only where a wave doubles the cell. The softest mode there has 82% of its kinetic energy on Cs and 14% on S, and moves the atoms mostly perpendicular to c. Cs moves furthest.", "The displacements are unsettled and may be far off, and the sums at 50 to 200 K are less sure than the rest, since they rest on the longest waves, which the interpolation makes too soft.", "The forces are those of its calculated ferromagnetic order at 0 K.", "The dispersion's lines are in the reciprocal axes of the conventional cell, and run from Γ up to the wave that doubles the primitive cell. A point with * is interpolated, which is least sure for the lowest branches, and can make a real mode imaginary. At ζ = 0 the longitudinal modes have their shift for that direction. Here the interpolation may well make the lowest modes too soft. Only the lowest and the highest modes are listed, and … stands for the rest.", "The remaining notes are on the crystal's structure and ground state.", "The magnetic order is undecided, since the lowest states are too close to rank with confidence. The spins lie 9.3 Å or more apart and hardly couple, so they would be paramagnetic at all but the lowest temperatures.", "The ground state's band edges weren't searched for again with spin–orbit coupling, so its gap with that may be too wide."]}, "run_times": {"this_property": ["r²SCAN+rVV10 single point, 90 runs (spin-polarised): from 7.8 min (58 atoms, 16 k-points) to 2.6 h (116 atoms, 8 k-points) on 16 vCPUs, summing to 101 h.", "PBEsol+U single point, 3 runs (58 atoms, spin-polarised): from 84 s (8 k-points) to 19 min (36 k-points) on 16 vCPUs (Intel Xeon), summing to 26 min.", "PBEsol+U search for the lowest filling of the orbitals (58 atoms, 2 k-points, spin-polarised, light settings): 3.9 min on 16 vCPUs (Intel Xeon).", "PBEsol+U relaxation (58 atoms, 8 k-points, spin-polarised, 8 steps): 3.6 min on 16 vCPUs (AMD EPYC).", "PBEsol+U single point with band energies, 3 runs (58 atoms, 36 k-points, spin-polarised): from 2.4 min (bands at 5 k-points) to 3.1 min (bands at 15 k-points) on 16 vCPUs, summing to 7.9 min.", "PBEsol+U DFPT permittivity and Born charges with their ground state (58 atoms, 3×3×3 k-mesh, 4×4×4 k-mesh for the field's response in a reduced basis, spin-polarised): 33 min on 32 vCPUs (Intel Xeon).", "phonopy, phonon spectrum and thermal properties from given force constants (58 atoms): 13 s on 4 vCPUs (AMD EPYC).", "phonopy, phonon density of states from given force constants (58 atoms): 4 s on 4 vCPUs (AMD EPYC).", "phonopy, phonon dispersion from given force constants (58 atoms): 3 s on 4 vCPUs (AMD EPYC).", "Together these used 1646 vCPU-hours."]}}